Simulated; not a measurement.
{"formula": "CrSeS", "space_group": "R3m", "property": "optical response and colour of a metal", "method": {"name": "r²SCAN+rVV10", "program": "dft", "known_error": "In our tests on 21 metals, its reflectance near 633 nm missed the measured one by 4 percentage points in the median, but by 19 to 28 in copper, TiN and AuAl₂, and in an earlier test by 38 in VN."}, "notes": ["The spectrum is that of independent particles, without local fields or spin–orbit coupling. The free electrons' damping isn't calculated, but taken as 0.1 eV. The transitions between bands are smeared by 0.1 eV, and their lifetimes, which would smooth peaks and dips, are left out.", "A reflectance is a flat surface's at normal incidence, and the colour is that of its mirror reflection in daylight. They and ε are means over polarisations. The film is free-standing and has that mean ε, and the sunlight is AM1.5G. The sphere is far smaller than the wavelength, and a value for a range is a mean over photon energy. The dip is the lowest clear local minimum from 390 to 750 nm, and its place is only rough.", "These are the figures of the magnetic order that is given, and can change much with that order. The plasma energy and colour can be far off if the moments are false. Local fields would change ε most for light polarised perpendicular to its layers.", "The lowest plasmon is taken as the first energy at which ε₁ rises through zero with an ε₂ under 2, or under 5 if that zero is sharp. The strongest peak of energy loss can lie far higher.", "The remaining notes are on the crystal's structure and ground state.", "Without a U, r²SCAN+rVV10 can turn an insulating sulfide or selenide with moments into a metal, as r²SCAN did GaV₄S₈ in our tests, though most such metals had no gap in HSE06 either.", "r²SCAN+rVV10 can give a metal moments that are too large, or that the real one lacks, and can choose the wrong order."], "structure": {"cell": {"a": 3.383, "c": 17.74}, "sites": [["Cr", "3a", 0, 0, 0], ["Se", "3a", 0, 0, 0.2433], ["S", "3a", 0, 0, 0.7374]], "relaxed_in": "r²SCAN+rVV10", "starting_structure": "a calculated one from the Alexandria database"}, "values": {"unscreened_plasma_energy_of_free_electrons_eV": 3.27, "least_unscreened_plasma_energy_over_polarisations_eV": 1.8, "polarisation_of_plasmon_and_onset": "across c", "lowest_plasmon_eV": 6.91, "interband_onset_eV": null, "reflectance_percent": {"450 nm": 41, "550 nm": 33, "633 nm": 27, "650 nm": 27}, "permittivity_at_633_nm": {"ε1": 6.3, "ε2": 5.5}, "dip_in_reflectance": {"wavelength_nm": 700, "reflectance_percent": 25}, "interband_ε2": {"0.5 eV": 25, "0.75 eV": 11, "1 eV": 10, "1.25 eV": 13, "1.5 eV": 7.7, "2 eV": 5.3, "3 eV": 8.7, "5 eV": 6.9}, "colour_CIELAB": {"L*": 64, "a*": -5, "b*": -10, "C*": 11}, "sunlight_absorbed_by_an_opaque_piece_percent": 61, "daylight_through_a_10_nm_film_percent": 47, "width_of_hyperbolic_range_eV": 0.0, "absorption_of_a_small_sphere_in_water_um2_per_um3": {"400 to 700 nm": 13, "700 to 1350 nm": 10}, "mean_interband_ε2_from_800_to_2500_nm": 12}, "ground_state": {"method": "r²SCAN+rVV10", "program": "dft", "energy_above_hull_meV_per_atom": 120, "magnetic_order": "ferromagnetic"}, "notes_on_the_results": {"notes": ["The free electrons' plasma energy is 3.27 eV (3.8 across c and 1.8 along c). The plasmon is given for light polarised across c, where the crystal conducts best. That polarisation's ε₁ first rises through zero at 0.94 eV, but with an ε₂ of 13 that is too damped to count as a plasmon. The lowest zero that is sharp, or has little loss, is the plasmon at 6.91 eV. By axis, the lowest plasmons are: 6.91 eV (a zero at 0.94 eV is too damped) across c and none under 8 eV (a zero at 0.35 eV is too damped) along c.", "Up to 8 eV, the mean ε₂ of the transitions between bands has local peaks of 14 at 1.2 eV, 12 at 2.6 eV and 11 at 4.2 eV. For light polarised across c, the ε₂ of the transitions between bands is already over 1 at 0.3 eV, the lowest energy that is looked at, so no onset is given. A clear window, in which it stays under 1 just above the plasmon, is looked for only where the plasmon lies under 5 eV.", "Between 0.5 and 5 eV, a small sphere of it in water absorbs with its most prominent peak at 1.64 eV, where its cross-section for each volume is 17 μm² per μm³ and ε is −0.67 + 6.4i for the polarisation that absorbs most. By 5 eV that cross-section has risen further, to 65. The sphere's plasmon needs ε₁ near −3.5 and a small ε₂.", "From 4.25 eV to 6.32 eV, ε₁ is negative for one polarisation and positive for another, and that is the widest of several such stretches. But to count as hyperbolic it has to be larger in size than ε₂ in both, and no such range is 0.05 eV wide. Within that stretch it comes nearest at 6.04 eV, where ε is −0.92 + 3.6i across c and 1.2 + 5.1i along c.", "The remaining notes are on the crystal's structure and ground state.", "The crystal's relaxation began in space group Cm with 3 atoms in the primitive cell, and ended within 0.03 Å of the higher symmetry of space group R3m."]}, "run_times": {"this_property": ["r²SCAN+rVV10 single point with independent-particle optics (3 atoms, 3,840 k-points, 960-point k-mesh for the optics, 43 bands, k·p interpolation between the k-points, spin-polarised): 36 s on 16 vCPUs (AMD EPYC)."]}}